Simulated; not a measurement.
{"property": "adsorption energy", "adsorbate": "CHF3", "adsorbate_name": "trifluoromethane", "adsorbate_formula": "CHF3", "surface": "a free monolayer of h-BN", "series": ["Adsorption of the fluoromethanes on a free monolayer of h-BN, changing the number of F", "Adsorption of compounds of C on a free monolayer of h-BN, changing the ligands", "Adsorption of CHF3 on layered materials, changing the material"], "definition": "The energy of the slab with one adsorbate, less those of the relaxed clean slab and the free adsorbate, so that a negative one means binding. It has no zero-point, thermal or spin–orbit term.", "method": "Plane-wave PAW DFT, with a dipole correction and Gaussian smearing of 0.01 eV, extrapolated to none. r²SCAN+rVV10 relaxed the slabs at a cutoff of 570 eV with the Γ point. rev-vdW-DF2, RPBE-D3, HSE06-D3 and ωB97M-V are self-consistent single points on those structures, at 510 eV (570 for ωB97M-V). D3 is the dftd3 library's, with zero damping for RPBE and Becke–Johnson damping for HSE06. The free adsorbate is in a box, at Γ. The DFT code's cutoffs are the middle of a smooth edge, and its single points have its search for lower electronic states. The slab's runs have no spin, and that with the adsorbate was tested for a magnetic state.", "slab": "The sheet has the bulk crystal's lattice, and one atom is held so that it can't drift. Its cell has 25 B and 25 N, and one adsorbate on one side, which is 0.74 per nm².", "search": "The learned potential PET-MAD with D3 and another learned potential proposed poses from 208 starts and 48 further moves. DFT took a few steps in 10 trials, and went on to relax 4. The search was for the whole molecule, and didn't look for its reactions, whose products may lie much lower. Starts were put in contact, so a barrier may lie between the gas and a structure here.", "known_errors": "Against 9 measured energies of hydrocarbons, N₂ and CO on graphite or graphene, r²SCAN+rVV10 passed our check. It missed them by 0.01 eV on average (3% of their mean), and changes between like cases by 0.02 eV (7%). The other methods' errors in the energies were 6% in rev-vdW-DF2 and 6% in RPBE-D3. None of those adsorbates had F, so this case counts as unchecked. In 76 adsorptions of molecules on silicon and, less often, its oxide and nitride, mostly weak ones, the mean differences from our values corrected to CCSD(T) were 8% (0.05 eV) for r²SCAN+rVV10, 10% for rev-vdW-DF2, 12% for ωB97M-V, 15% for RPBE-D3 and 17% for HSE06-D3. In 70 random cases, two searches that were at least as thorough as this one differed by over 0.05 eV in five (by up to 1.2 eV, or about 50%), and in a sixth only one of them found a minimum with the molecule whole. So a lower structure is missed in a few per cent or more. In 25 cases, 1.3 to 2 times the area moved the energy by 0.02 eV on average (1%), and 0.19 at most. In 27 cases on nine crystalline faces, a slab half as thick again moved it by 0.01 eV on average (1%) and 0.08 at most, but on rutile TiO₂(110) the thickness moved it by up to 0.3 eV (12%).", "adsorption_energy_eV": {"r²SCAN+rVV10": -0.21, "rev-vdW-DF2": -0.17, "RPBE-D3": -0.15, "HSE06-D3": -0.16, "ωB97M-V": -0.22}, "agreement": "The 5 functionals agree on the sign. They span 0.07 eV, or 33% of r²SCAN+rVV10's value.", "in_r²SCAN+rVV10": {"geometry": {"about": "A bond here is a distance within 0.4 Å of the sum of two covalent radii, or 0.3 Å with H.", "binding": "No atom of it is within bonding distance of the surface, and it has no ordinary hydrogen bond.", "pair_that_comes_nearest_to_a_bond_ang": {"adsorbate H to surface B": 2.86}, "height_of_its_lowest_F_over_the_outermost_B_and_N_ang": 3.0, "its_most_changed_bonds_free_and_adsorbed_ang": {"C–F": [[1.338, 1.34], [1.338, 1.337], [1.339, 1.34]], "C–H": [[1.091, 1.092]]}, "largest_move_in_the_slab_but_for_H_ang": {"N": 0.04}, "shortest_distance_to_its_periodic_images_ang": 10.4}, "parts_of_the_energy_eV": {"straining_the_slab": 0.0, "straining_the_adsorbate": 0.0, "joining_the_two_in_those_shapes": -0.21}, "rVV10's_term_within_the_whole_eV": -0.13, "bader_charges_e": {"net_on_the_adsorbate's_atoms": -0.02}, "dipole_of_the_free_adsorbate_debye": 1.56, "shift_of_the_vacuum_level_on_adsorption_eV": 0.24, "vibrations": {"about": "Harmonic and unscaled. The slab is fixed. Modes against the surface are rough, and those under 100 cm⁻¹ aren't listed.", "free_per_cm": [3102, 1376, 1375, 1133, 1128, 1125, 696, 503, 503], "adsorbed_per_cm": [3096, 1375, 1373, 1132, 1120, 1111, 694, 504, 503], "change_of_zero_point_energy_on_adsorption_eV": 0.01}, "structure": {"about": "In Å, from the slab's nearest atom, with z along the outward normal.", "cell_ang": [[12.503, 0.0, 0.0], [-6.251, 10.828, 0.0], [0.0, 0.0, 17.0]], "adsorbate": ["C 0.88 -0.89 3.26", "H 0.03 -1.14 2.62", "F 1.91 -1.71 3.02", "F 0.55 -1.00 4.55", "F 1.28 0.37 3.04"], "nearest_atoms_of_the_slab": ["B 0.00 0.00 0.00", "N -1.25 -0.72 0.03", "N 1.25 -0.72 0.00", "B 1.25 -2.17 0.00", "B -1.25 -2.17 0.02", "N 0.00 -2.89 0.03", "B 2.50 0.00 0.01", "N 2.50 -2.89 0.00", "N 2.50 1.44 0.01", "N 0.00 1.44 0.00", "B 1.25 2.16 0.01", "B 3.75 -2.17 0.01", "N 3.75 -0.72 0.01", "B -2.50 0.00 0.03"]}}, "orbital_levels_from_the_vacuum_eV": {"about": "A thin slab's edges differ from a thick crystal's, and may be those of either face. An empty level within 1.2 eV of the vacuum is left out.", "r²SCAN+rVV10": {"clean_slab_over_the_whole_zone": {"highest_filled": -6.03}, "free_adsorbate": {"highest_filled": -9.95}, "clean_slab_on_the_mesh": {"highest_filled": -6.44}, "with_the_adsorbate_on_the_mesh": {"highest_filled": -6.67, "shares_of_those_on_the_adsorbate": [0.0]}}, "HSE06": {"clean_slab_over_the_whole_zone": {"highest_filled": -6.57}, "free_adsorbate": {"highest_filled": -11.04}, "clean_slab_on_the_mesh": {"highest_filled": -7.0}, "with_the_adsorbate_on_the_mesh": {"highest_filled": -7.25, "shares_of_those_on_the_adsorbate": [0.0]}}}, "runs_below": "They are those on the slab with its adsorbate, and any that ran out of memory. The references' had like inputs, and are left out with their warnings. The first steps were stopped after six on purpose, which the DFT code can call a failure.", "run_times": ["relaxations with a learned potential, and not DFT (55 atoms): 16 s on one shared H100.", "search for poses with the learned potential PET-MAD-S 1.6.0 and D3 (55 atoms): 696 s on 16 vCPUs (AMD EPYC).", "r²SCAN+rVV10 first steps from several poses in the DFT code, 3 runs (55 atoms): 67 to 200 s each on 8 vCPUs (AMD EPYC, Intel Xeon).", "r²SCAN+rVV10 relaxation, 4 runs (55 atoms): 12 to 18 s each on 8 vCPUs (AMD EPYC, Intel Xeon).", "r²SCAN+rVV10 forces at displaced structures, for vibrations, in the DFT code (55 atoms): 306 s on 8 vCPUs (AMD EPYC).", "r²SCAN+rVV10 single point, 2 runs (55 atoms): 36 to 150 s each on 8 vCPUs (AMD EPYC, Intel Xeon).", "rev-vdW-DF2 and RPBE single points (55 atoms): 15 s on 8 vCPUs (AMD EPYC).", "HSE06 single point (55 atoms): 72 s on 8 vCPUs (AMD EPYC).", "ωB97M-V single point (55 atoms): 497 s on 8 vCPUs (Intel Xeon)."]}